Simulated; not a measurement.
{"step": "H in the S vacancy → the vacancy + H on a nearby anion, in a cell of charge +1", "site": "a vacancy of S", "place": "1.5 Å into the monolayer MoS₂ from interface 1, monolayer MoS₂ under h-BN", "stack": "h-BN on monolayer MoS₂", "series": ["the reactions of one S vacancy (at S42, a vacancy of S) in a stack of h-BN on monolayer MoS₂, by the reagent"], "model": "The clean cell has 330 atoms and is 11.4 × 19.8 Å in the plane. It repeats 6 Å of monolayer MoS₂ and 10 Å of h-BN, with no vacuum. The periodic stack alternates unstrained monolayer MoS₂ with three layers of h-BN, which are turned to fit its cell and compressed by about 0.3%. No bond crosses the van der Waals gaps. Its atoms and its period were relaxed in r²SCAN+rVV10, from one relative shift of the layers.", "method": "Plane-wave PAW DFT in our DFT code, with waves that fade out about a cutoff of 510 eV and end at 561, the one k-point (¼, ¼, ¼) and 0.01 eV of Gaussian smearing. A model of springs sketched routes for this step, with its possible partners and the sides from which they meet. A learned potential followed those, and proposed 4 routes. The meta-GGA r²SCAN took a single point at each one's top, and relaxed the ends of each, with all atoms free in a fixed lattice. It ran a climbing-image nudged elastic band of five inner images on 4 of them, and the one with about the lowest top is given, with a preference for the named bonds and for low ends. The screened hybrid HSE06 then relaxed that route's ends and band again. The values in the double range-separated hybrid HISS are single points on HSE06's structures. In this stack r²SCAN has rVV10 and HSE06 has D3(BJ), and the others have no dispersion. A charge's periodic images are removed by this study's own solution of Komsa and Pasquarello's model for layered dielectrics. A band edge is the bulk's in the same functional, lined up by the potential in its layer. In the model that corrects for periodic images, the sheet has its bulk crystal's permittivities over one layer's spacing, and a further 0.6 Å of vacuum, with smoothed edges, parts it from the insulator on each side. That width was fitted to the far atoms' potentials in 58 charged states of such stacks with glasses, and in five with h-BN. Every functional's start, top and end were solved with a search for lower electronic states. This is one step at one site of one model, and another mechanism can be lower. The energies have no vibrations, tunnelling or temperature.", "known_errors": "Against 10 measured activation energies of H₂'s reaction with dangling bonds and of the H's loss, with zero-point terms, HSE06 was 0.35 eV off on average (16% of their size). That missed our marks, but beat predicting no change between like cases. The others' mean misses were: HISS 0.36 eV (17%), r²SCAN 0.39 eV (18%). At the Si and Ge of a channel, its barriers counted from H₂ in the gas were on average 0.33 eV too low (21%), and its energies to free an H atom 0.48 eV too high (18%). Some of the measured barriers count from H₂ dissolved in the oxide, which could move that first error by 0.1 eV (6%) either way. Those are all in Si, SiGe, SiC or SiO₂, and no other material's, passivant's or step's energy was checked. In 162 cases drawn at random, a wider search from another seed found a top over 0.1 eV lower in r²SCAN for 11, by up to 1.05 eV (65% of its barrier). In 124 cases, VASP's r²SCAN barrier on the same structures differed by 0.01 eV on average (0.9%).", "notes": ["In HSE06 and r²SCAN an atom over 5 Å away moves by over 0.4 Å between the ends, so the energies may include a change in the stack itself."], "conventions": "The reaction energy is the end's less the start's. Each is this route's own local minimum, with the reactants or the products side by side, and their lowest form can lie well under it. Atoms keep their numbers in the clean stack, but for added ones and the site's own H, which follow those, and z runs across the layers. Each near atom is given in one periodic image, so a bond may cross the cell's edge. An IAO charge is an atom's charge in our DFT code's intrinsic atomic orbitals. This thin cell's gap is wider than the bulk's, so it can hold a carrier on atoms that it would leave in a thick layer.", "bonds_in_HSE06": {"broken": ["Mo1–H331", "Mo41–H331", "Mo60–H331"], "formed": ["N311–H331"]}, "barrier_eV": {"HSE06": 1.74, "HISS": 1.79, "r²SCAN": 1.68}, "reverse_barrier_eV": {"HSE06": 1.2, "HISS": 1.38, "r²SCAN": 1.13}, "reaction_energy_eV": {"HSE06": 0.54, "HISS": 0.41, "r²SCAN": 0.55}, "agreement_of_the_functionals": {"spread_of_the_barrier": "0.11 eV, or 6% of HSE06's barrier", "all_give_the_reaction_energy_one_sign": true}, "paths": {"HSE06": {"distance_along_it_angstrom": [0.0, 3.11, 6.63, 9.29, 11.74, 14.09, 16.76], "uncorrected_energy_eV": [0.0, 0.01, 0.01, 1.72, 1.17, 0.53, 0.53], "lengths_angstrom": {"Mo1–H331": [2.05, 2.04, 2.05, 3.72, 4.75, 5.29, 5.11], "Mo41–H331": [2.05, 2.06, 2.04, 2.48, 3.54, 4.2, 4.06], "Mo60–H331": [2.05, 2.04, 2.06, 4.34, 5.76, 6.22, 5.97], "S72–H331": [3.16, 3.17, 3.15, 1.38, 1.41, 2.11, 2.09], "N311–H331": [5.28, 5.29, 5.43, 3.15, 1.86, 1.06, 1.06]}}, "r²SCAN": {"distance_along_it_angstrom": [0.0, 2.56, 5.2, 8.65, 11.1, 13.29, 16.1], "uncorrected_energy_eV": [0.0, 0.01, 0.03, 1.67, 1.19, 0.54, 0.54], "lengths_angstrom": {"Mo1–H331": [2.05, 2.04, 2.04, 3.68, 4.82, 5.31, 5.22], "Mo41–H331": [2.05, 2.05, 2.0, 2.51, 3.66, 4.38, 4.23], "Mo60–H331": [2.05, 2.05, 2.15, 4.32, 5.88, 6.41, 6.18], "S72–H331": [3.16, 3.16, 3.05, 1.39, 1.44, 2.17, 2.13], "N311–H331": [5.45, 5.34, 5.38, 3.25, 1.79, 1.06, 1.06]}}}, "hydrogen's_vibrations_in_r²SCAN": {"moving_atoms_with_all_others_held": ["H331"], "harmonic_modes_per_cm": {"start": [796, 801, 1050], "top": ["535i", 573, 2204], "end": [1091, 1096, 2674]}, "zero_point_energy_to_add_eV": {"barrier": {"H": 0.008, "D": 0.006}, "reverse_barrier": {"H": -0.129, "D": -0.091}, "reaction_energy": {"H": 0.137, "D": 0.097}}}, "rates": {"about": "Estimates as (kT/h) exp(−barrier/kT), with any zero-point term above, and with no entropy or tunnelling. They are for atoms that already lie as at that end, so the supply of a reactant isn't in them. A barrier under 0.15 eV has none, nor has a path with no top between its ends, or an end that is held or that lies over a dip. The isotope ratio is from the harmonic partition functions of the modes above. An error of 0.1 eV is a factor of 18 at 125 °C, and of 6 at 400 °C.", "forward at 125 °C": {"log10_per_second": {"HSE06": -9.2, "HISS": -9.8, "r²SCAN": -8.4}, "spread_in_decades": 1.4, "rate_over_that_with_D_for_every_moving_H": 1.0}, "forward at 400 °C": {"log10_per_second": {"HSE06": 0.1, "HISS": -0.3, "r²SCAN": 0.5}, "spread_in_decades": 0.8, "rate_over_that_with_D_for_every_moving_H": 1.2}, "reverse at 125 °C": {"log10_per_second": {"HSE06": -0.6, "HISS": -2.9, "r²SCAN": 0.2}, "spread_in_decades": 3.1, "rate_over_that_with_D_for_every_moving_H": 2.9}, "reverse at 400 °C": {"log10_per_second": {"HSE06": 5.1, "HISS": 3.8, "r²SCAN": 5.7}, "spread_in_decades": 1.9, "rate_over_that_with_D_for_every_moving_H": 1.9}}, "electrons_in_HSE06": {"gap of monolayer MoS₂, eV": 2.12, "start": {"iao_charges": {"H331": -0.24, "Mo41": 0.45, "Mo1": 0.45, "Mo60": 0.45, "S72": -0.18}, "localised orbitals over the valence edge of monolayer MoS₂": [{"eV": 0.95, "spin": "both", "filling": 0.0, "largest_shares": {"Mo41": 0.2, "Mo1": 0.18, "Mo60": 0.12, "H331": 0.08}}]}, "top": {"iao_charges": {"H331": 0.16, "Mo41": 0.35, "Mo1": 0.37, "Mo60": 0.39, "S72": -0.07}, "localised orbitals over the valence edge of monolayer MoS₂": [{"eV": -0.73, "spin": "both", "filling": 1.0, "largest_shares": {"Mo41": 0.08, "Mo60": 0.07, "Mo1": 0.07, "S43": 0.03}}, {"eV": 1.12, "spin": "both", "filling": 0.0, "largest_shares": {"Mo60": 0.23, "Mo41": 0.2, "Mo1": 0.08}}]}, "end": {"iao_charges": {"H331": 0.32, "Mo41": 0.36, "Mo1": 0.37, "Mo60": 0.38, "S72": -0.25}, "localised orbitals over the valence edge of monolayer MoS₂": [{"eV": -0.49, "spin": "both", "filling": 1.0, "largest_shares": {"Mo41": 0.1, "Mo60": 0.1, "Mo1": 0.09, "S43": 0.05}}, {"eV": 1.44, "spin": "both", "filling": 0.0, "largest_shares": {"Mo41": 0.27, "Mo1": 0.2, "Mo60": 0.11}}]}}, "ends_in_HSE06": {"start": [{"atom": "H331", "bonds_angstrom": {"Mo60": 2.046, "Mo1": 2.048, "Mo41": 2.05}, "bond_angles_degrees": [98.5, 98.6, 98.7]}, {"atom": "Mo41", "bonds_angstrom": {"H331": 2.05, "S73": 2.372, "S25": 2.374, "S72": 2.374, "S43": 2.375, "S24": 2.377}}, {"atom": "Mo1", "bonds_angstrom": {"H331": 2.048, "S78": 2.373, "S43": 2.374, "S3": 2.374, "S77": 2.375, "S2": 2.378}}, {"atom": "Mo60", "bonds_angstrom": {"H331": 2.046, "S43": 2.372, "S46": 2.374, "S5": 2.375, "S45": 2.375, "S4": 2.377}}, {"atom": "S72", "bonds_angstrom": {"Mo41": 2.374, "Mo76": 2.378, "Mo71": 2.403}, "bond_angles_degrees": [82.5, 83.1, 83.7]}], "end": [{"atom": "H331", "bonds_angstrom": {"N311": 1.059}}, {"atom": "Mo41", "bonds_angstrom": {"S43": 2.349, "S25": 2.371, "S72": 2.374, "S73": 2.377, "S24": 2.379}}, {"atom": "Mo1", "bonds_angstrom": {"S43": 2.352, "S3": 2.373, "S78": 2.375, "S77": 2.378, "S2": 2.379}}, {"atom": "Mo60", "bonds_angstrom": {"S43": 2.35, "S46": 2.373, "S5": 2.374, "S45": 2.376, "S4": 2.379}}, {"atom": "S72", "bonds_angstrom": {"Mo76": 2.368, "Mo41": 2.374, "Mo71": 2.408}, "bond_angles_degrees": [83.6, 83.8, 84.8]}]}, "near_atoms_in_HSE06_angstrom": {"start": {"H331": [0.88, 1.52, -1.36], "S72": [-1.28, -0.72, -0.8], "N187": [0.57, 0.4, 2.44], "Mo41": [-0.85, 1.03, -2.35], "S24": [-2.16, 2.27, -0.81], "B136": [-0.79, -0.07, 2.47], "S77": [1.75, -1.46, -0.8], "B190": [0.85, 1.81, 2.43], "N311": [-1.06, -1.49, 2.52], "Mo76": [0.01, -1.99, -2.34], "N323": [1.39, -1.96, 2.54], "B310": [0.03, -2.43, 2.56], "Mo71": [-3.08, -1.25, -2.31], "Mo1": [2.17, 0.28, -2.35], "S8": [-4.41, 0.01, -0.77], "N241": [2.21, 2.29, 2.44], "S73": [-1.33, -0.73, -3.87], "S69": [-0.43, -3.77, -0.79], "B280": [-2.42, -1.96, 2.52], "Mo23": [-3.96, 1.77, -2.32], "Mo60": [1.31, 3.26, -2.35], "S57": [-3.51, -3.03, -0.77], "S43": [0.88, 1.52, -3.91], "S45": [0.01, 4.51, -0.8], "N305": [-0.24, -3.85, 2.59], "Mo44": [-1.73, 4.03, -2.34], "S25": [-2.2, 2.25, -3.87], "N281": [-3.51, -1.02, 2.48], "S2": [3.91, 0.78, -0.8], "N275": [-2.69, -3.38, 2.54], "S4": [3.04, 3.77, -0.8], "Mo10": [4.37, 2.53, -2.34]}, "top, those over 0.1 Å from the start": {"H331": [0.0, 0.0, 0.0], "S72": [-0.54, -1.04, -0.73], "N187": [0.37, 0.47, 2.36], "Mo41": [-0.11, 0.81, -2.34], "S24": [-1.43, 2.05, -0.81], "B136": [-0.99, 0.0, 2.47], "S77": [2.48, -1.68, -0.78], "B190": [0.65, 1.89, 2.41], "N311": [-1.26, -1.42, 2.52], "Mo76": [0.76, -2.24, -2.31], "N323": [1.19, -1.89, 2.46], "B310": [-0.17, -2.36, 2.52], "Mo71": [-2.39, -1.46, -2.27], "Mo1": [2.87, 0.06, -2.36], "S8": [-3.73, -0.2, -0.76], "N241": [2.01, 2.36, 2.42], "S73": [-0.61, -0.97, -3.81], "S69": [0.31, -4.04, -0.78], "B280": [-2.63, -1.89, 2.57], "Mo23": [-3.24, 1.54, -2.32], "Mo60": [2.02, 3.03, -2.36], "S57": [-2.81, -3.27, -0.76], "S43": [1.58, 1.3, -3.89], "S45": [0.73, 4.27, -0.81], "N305": [-0.44, -3.78, 2.55], "Mo44": [-1.02, 3.81, -2.34], "S25": [-1.46, 2.02, -3.87], "N281": [-3.71, -0.95, 2.55], "S2": [4.59, 0.56, -0.81], "N275": [-2.89, -3.3, 2.61], "S4": [3.75, 3.53, -0.81], "Mo10": [5.08, 2.3, -2.35]}, "end, those over 0.1 Å from the start": {"H331": [-1.08, -1.33, 1.24], "S72": [-1.05, -1.32, -0.85], "N187": [0.55, 0.58, 2.51], "Mo41": [-0.61, 0.43, -2.4], "S24": [-1.91, 1.65, -0.83], "B136": [-0.8, 0.17, 2.51], "S77": [1.95, -2.06, -0.82], "B190": [0.83, 2.01, 2.5], "N311": [-1.09, -1.32, 2.3], "Mo76": [0.23, -2.62, -2.36], "N323": [1.37, -1.79, 2.56], "B310": [0.05, -2.3, 2.54], "Mo71": [-2.87, -1.87, -2.33], "Mo1": [2.38, -0.32, -2.38], "S8": [-4.19, -0.61, -0.79], "N241": [2.19, 2.46, 2.48], "S73": [-1.11, -1.36, -3.89], "S69": [-0.21, -4.4, -0.8], "B280": [-2.51, -1.81, 2.54], "Mo23": [-3.73, 1.15, -2.34], "Mo60": [1.53, 2.63, -2.38], "S57": [-3.29, -3.65, -0.78], "S43": [1.11, 0.91, -3.93], "S45": [0.24, 3.87, -0.82], "N305": [-0.26, -3.67, 2.57], "Mo44": [-1.51, 3.42, -2.36], "S25": [-1.97, 1.65, -3.9], "N281": [-3.54, -0.84, 2.56], "S2": [4.1, 0.17, -0.82], "N275": [-2.72, -3.2, 2.57], "S4": [3.25, 3.13, -0.82], "Mo10": [4.59, 1.91, -2.36]}}, "other_routes_in_r²SCAN": ["It came to the given one's energies again.", "It came to the given one's energies again.", "Its top lies 0.01 eV over the given one's."], "run_times": ["r²SCAN relaxation in our DFT code (330 atoms): 127 s on 16 vCPUs (AMD EPYC).", "r²SCAN single point with a search for lower states in our DFT code (330 atoms): 428 s on 16 vCPUs (AMD EPYC).", "sketches of the reaction's routes from a model of springs: 3 s on 2 vCPUs (AMD EPYC).", "searches for saddles and their ends with a learned potential, and not DFT (330 atoms): 18 s on one shared H100.", "r²SCAN single point in our DFT code, 4 runs (330 atoms): 59 to 130 s each on 16 vCPUs (AMD EPYC, Intel Xeon).", "r²SCAN relaxation of a reaction's end in our DFT code, 8 runs (330 atoms): 23 to 37 s each on one H100.", "r²SCAN elastic band in our DFT code, 4 runs (330 atoms): 113 to 205 s each on one H100.", "r²SCAN single point with a search for lower states in our DFT code, 3 runs (330 atoms): 27 to 40 s each on one H100.", "HSE06 relaxation in our DFT code (330 atoms): 251 s on 32 vCPUs (AMD EPYC).", "HSE06 single point with a search for lower states in our DFT code (330 atoms): 51 s on one H200.", "HSE06 relaxation of a reaction's end in our DFT code, 2 runs (330 atoms): 26 to 32 s each on one H100.", "HSE06 elastic band in our DFT code (330 atoms): 146 s on one H100.", "HSE06 single point with a search for lower states in our DFT code, 3 runs (330 atoms): 63 to 64 s each on one H100.", "HISS single point with a search for lower states in our DFT code, 4 runs (330 atoms): 84 to 178 s each on one H100.", "r²SCAN displacements of hydrogen in our DFT code, 3 runs (330 atoms): 280 to 343 s each on 16 vCPUs (Intel Xeon)."]}